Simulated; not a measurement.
{"formula": "Tl2GeSe3", "space_group": "P-1", "property": "effective masses", "method": {"name": "r²SCAN+rVV10 without spin–orbit coupling or phonons, as the bare bands' conductivity masses, averaged over each edge's carriers at 300 K", "program": "The DFT code and BoltzTraP2 26.3.1", "known_error": "In our tests against HSE06 with spin–orbit coupling, r²SCAN's mean masses were 8% off for the electrons of 12 semiconductors and 13% off for the holes of nine, which were mostly too light."}, "notes": ["A carrier's mass is the harmonic mean over directions.", "The distance to the next band is the least at one k-point, among the states within 0.1 eV of the edge.", "Spin–orbit coupling on its heavy atoms can change the masses markedly.", "Coordinates of k are in the reciprocal axes of the conventional cell.", "The remaining notes are on the crystal's structure and ground state.", "The gap in r²SCAN+rVV10 is typically 20 to 30% too narrow, by our tests."], "structure": {"cell": {"a": 6.893, "b": 6.885, "c": 8.728, "alpha": 91.09, "beta": 110.97, "gamma": 113.61}, "sites": [["Tl", "2i", 0.1126, 0.4422, 0.3322], ["Tl", "2i", 0.2503, 0.1778, 0.8938], ["Ge", "2i", 0.4318, 0.0483, 0.3126], ["Se", "2i", 0.2245, 0.9656, 0.4932], ["Se", "2i", 0.2357, 0.7755, 0.0794], ["Se", "2i", 0.4842, 0.6025, 0.7353]], "relaxed_in": "r²SCAN+rVV10", "starting_structure": "a calculated one from the Materials Project"}, "values": {"electron_mass_mₑ": 0.55, "electron_masses_by_direction_mₑ": {"at 5° from [01−1]": 0.37, "at 19° from the normal to the bc plane": 0.64, "at 6° from [1−1−1]": 0.89}, "electron_density_of_states_mass_mₑ": 1.2, "effective_density_of_conduction_states_at_300_K_per_cm3": 3.3e+19, "conduction_bottom_at": "near k = (0, 0.2, −0.53)", "distance_to_the_next_conduction_band_eV": 0.49, "hole_mass_mₑ": 0.81, "hole_masses_by_direction_mₑ": {"at 15° from [10−1]": 0.46, "at 9° from [101]": 0.73, "at 9° from the normal to the ac plane": 6.3}, "hole_density_of_states_mass_mₑ": 1.7, "effective_density_of_valence_states_at_300_K_per_cm3": 5.6e+19, "valence_top_at": "near k = (0.57, −0.3, 0.03)", "distance_to_the_next_valence_band_eV": 0.07}, "ground_state": {"method": "r²SCAN+rVV10", "program": "dft", "energy_above_hull_meV_per_atom": 0, "magnetic_order": "none"}, "run_times": {"this_property": ["r²SCAN+rVV10 single point with band energies, 5 runs (12 atoms, 36 k-points): from 12 s (bands at 74 k-points) to 32 s (bands at 287 k-points) on 16 vCPUs (AMD EPYC), summing to 2.0 min.", "r²SCAN+rVV10 single point with band energies (12 atoms, 36 k-points, bands at 2 k-points): 16 s on 4 vCPUs (AMD EPYC).", "BoltzTraP2, band interpolation and Boltzmann transport (12 atoms, 3 bands, 576 irreducible k-points): 4 s on 4 vCPUs (AMD EPYC).", "Together these used 33 vCPU-minutes."]}}